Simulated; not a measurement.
{"material": "amorphous C₉₅H₅ at 2.440 g/cm³", "nominal_atomic_percent": {"C": 95.0, "H": 5.0}, "how_its_cells_were_made": "Learned potentials (NEPs) cooled 6 melts of about 105 atoms (starting temperature 4000 K) at 140 to 560 K/ps, at the stated density. Of several coolings of each, the amorphous one of lowest energy was annealed by the learned potential PET-MAD. The amorphous ones were 3 from NEP89. VASP, in r²SCAN+rVV10 without spin, then relaxed each glass's atoms at 0 K. Springs hindered gas molecules from forming while it was hot. The density is an input. So fast a quench leaves far more dangling bonds than a real film has, and the composition may really crystallise or unmix.", "cell": "Number 2 of 3. One cell's values scatter about the glass's.", "atoms_in_the_cell": {"C": 99, "H": 6}, "structure": {"method": "A learned potential's quench, last relaxed in r²SCAN+rVV10 by our DFT code.", "cubic_cell_side_angstrom": 9.335, "positions_angstrom": {"C": [[5.07, 2.18, 1.97], [7.31, 0.6, 2.05], [2.79, 4.18, 4.7], [2.42, 5.27, 3.93], [5.66, 7.25, 6.96], [5.06, 1.27, 8.38], [4.36, 6.58, 4.48], [9.13, 3.58, 6.08], [6.17, 1.55, 5.02], [0.46, 8.42, 6.66], [2.6, 0.85, 3.21], [2.12, 4.66, 8.36], [0.37, 3.26, 9.29], [8.6, 0.98, 2.36], [7.52, 8.87, 7.7], [6.38, 6.72, 3.24], [5.36, 5.91, 6.63], [5.41, 7.58, 4.0], [1.86, 0.47, 8.67], [7.89, 1.7, 9.05], [0.52, 0.37, 6.17], [0.9, 7.11, 6.06], [8.65, 1.15, 6.15], [9.05, 5.62, 0.61], [8.91, 6.26, 6.15], [3.47, 8.09, 7.68], [1.8, 2.99, 2.25], [1.68, 0.71, 5.41], [4.53, 7.78, 1.3], [7.6, 6.28, 3.72], [6.8, 5.11, 8.37], [3.24, 6.38, 3.71], [2.92, 0.04, 7.96], [8.11, 6.6, 0.42], [4.11, 3.39, 6.57], [1.97, 0.02, 4.23], [6.32, 1.58, 2.69], [8.25, 6.84, 7.37], [0.37, 3.28, 2.74], [7.3, 2.69, 3.28], [2.87, 6.78, 7.84], [4.9, 3.55, 1.86], [0.05, 4.6, 3.27], [2.36, 2.23, 3.32], [4.16, 1.14, 1.4], [1.44, 6.4, 2.25], [5.17, 8.89, 4.18], [8.49, 6.93, 4.74], [8.99, 8.86, 9.15], [4.94, 0.58, 0.35], [3.35, 2.22, 6.65], [8.29, 7.94, 0.95], [7.06, 4.06, 2.88], [4.52, 5.65, 5.55], [3.82, 4.4, 5.61], [0.72, 7.03, 4.44], [7.47, 4.05, 8.97], [3.34, 8.23, 1.88], [4.74, 8.28, 7.16], [1.82, 6.41, 6.97], [1.6, 8.06, 3.8], [9.25, 1.94, 9.22], [0.66, 0.67, 9.16], [3.12, 5.66, 8.72], [5.84, 4.85, 7.42], [1.33, 5.14, 7.26], [7.43, 0.48, 6.6], [5.91, 4.47, 2.31], [7.64, 0.26, 9.03], [1.73, 3.71, 9.29], [6.19, 0.83, 6.25], [8.41, 2.49, 5.69], [5.11, 0.36, 7.1], [7.03, 8.91, 0.96], [2.48, 7.35, 2.76], [0.96, 6.25, 1.03], [2.38, 1.96, 5.67], [2.48, 3.45, 1.1], [4.79, 6.33, 1.3], [7.38, 6.42, 8.52], [3.79, 4.1, 1.16], [3.3, 0.3, 2.12], [3.92, 5.39, 0.56], [5.24, 3.56, 7.41], [8.05, 4.99, 3.28], [7.11, 2.69, 4.86], [0.18, 4.81, 6.46], [8.78, 4.3, 0.1], [8.7, 2.31, 2.85], [5.83, 0.85, 3.93], [2.34, 2.83, 4.58], [1.06, 5.68, 3.5], [3.85, 1.12, 7.48], [6.9, 7.51, 7.57], [5.74, 2.55, 8.22], [5.72, 5.88, 2.21], [8.9, 8.17, 7.74], [7.01, 2.74, 8.81], [5.51, 8.7, 0.78]], "H": [[8.8, 7.92, 1.91], [4.31, 9.04, 4.83], [8.08, 7.91, 4.99], [0.15, 0.42, 2.11], [1.38, 6.9, 0.28], [6.67, 3.64, 5.17]]}}, "density": {"method": "It's an input.", "g_per_cm3": 2.44}, "pressure": {"method": "The static pressure at that density, in r²SCAN+rVV10 by our DFT code.", "known_error": "It was within 1.5 GPa of VASP's in 19 films. It depends on the quench, and isn't a prediction of a deposited film's stress.", "gpa": 5.0}, "thermal_conductivity": {"method": "Calculated by the harmonic theory of Allen and Feldman, in r²SCAN+rVV10 without spin, by our plane-wave PAW DFT code. That relaxed the cell's atoms again at its volume, to 0.003 eV/Å, and found its force constants by perturbation theory, at 500 eV and the k-point (¼, ¼, ¼). They were interpolated to 4×4×4 wavevectors. The long-ranged forces of the Born charges are left out in this cell, where the filled and empty levels at that k-point, which may be a defect's, lie within 0.5 eV, and the levels there are smeared by 0.05 eV. A mode's diffusivity sums its couplings to the others by the heat flux, and we gave that sum's delta function a Gaussian's standard deviation of 2.7 meV, which is four spacings of the lower half of the modes. The modes have Bose–Einstein statistics, and the structure is frozen at every temperature. Anharmonicity, the long free paths of sound waves, any electrons' heat and a film's interfaces are left out.", "known_error": "It failed its check, and can read far too low. For 17 films of silicon nitride, silicon and carbon at room temperature, it gave a median 0.7 of the measured value, and 0.4 to 1.0 for eight in ten. It told them apart no better than one constant does. Hydrogenated silicon came out at a third of the measured value, and a bulk diamond-like carbon at under a tenth. Three carbon films read 0.8 to 1.5 at room temperature, and 0.4 to 0.9 at 100 K.", "cautions": ["Some of these results are doubtful; see the notes after them."], "at_300_k_w_per_m_k": 1.99, "along_x_y_and_z_at_300_k_w_per_m_k": [1.98, 2.67, 1.32], "by_temperature_w_per_m_k": {"100 K": 0.475, "150 K": 0.881, "200 K": 1.29, "250 K": 1.66, "300 K": 1.99, "400 K": 2.49, "500 K": 2.83, "600 K": 3.07}, "notes_on_the_results": {"cautions": ["In this cell, halving or doubling the Gaussian changes the value at 100 K by 24%."]}}, "notes_on_the_results": {"remarks": ["3 of the 6 melts ended with crystallites or stacked layers, and are left out."]}, "run_times": ["r²SCAN+rVV10 relaxation, perturbation theory and Allen–Feldman sums in our DFT code (105 atoms): 415 s on 16 vCPUs (AMD EPYC)."]}